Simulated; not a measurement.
{"series": "A molecule breaks one of a surface atom's bonds (the etchant: H₂O; the surface: Si₀.₅Ge₀.₅(100), with OH on each dimer's Si and H on its Ge, on alternate sides of the row; the site: 2; the bond: to *Ge (a back bond); the atom's end groups: (OH); the atom's bonds to the solid: 3)", "what_changes": "the proton's relay", "about": "These values are gathered from the members' own records, and the series may have further members that aren't given here. A pair of members is compared in the methods that have both. The methods disagree on it if two put it in opposite orders, each by more than any stated margin, and it's otherwise too close to tell if one is within that margin. Signs are counted likewise. A percentage is null where the mean size is within the margin. Agreement between methods doesn't show that they're right.", "quantities": [{"quantity": "the barrier from the lowest earlier minimum on the surface to the saddle, in eV", "methods_and_checks": ["Plane-wave PAW DFT on slabs in VASP 6.6.1, with no zero-point terms. A learned potential proposed the structures, r²SCAN+rVV10 converged them, and any other method is a single point on those. Where 17 saddles from the same search were set against experiments, mostly for small molecules on silicon and metals, r²SCAN+rVV10's energy from the gas was off by 0.38 eV on average (70% of their mean size), and too low in 16. Against seven measured activation energies of eliminations from silanes, halodisilanes and germanes in the gas, r²SCAN+rVV10 with zero-point terms was off by 0.18 eV on average (8%), and missed our mark on the changes between like reactions (0.28 eV off, or about 100% of their mean size). On those molecules ωB97M-V (7%) and CCSD(T) (5%) met our marks. The highest step of one atom's removal didn't predict the measured activation energies of eight whole etches of Si and SiO₂, and missed our mark. Three of those, all by halogens or their atoms, had a stage for which no path to a stable product was found, and the other five were off by 0.8 eV on average (about 80%). These checks, and any counts of repeated searches, are from calculations in our DFT code, another code. The quickest 26 of 28 steps that were searched afresh in both codes had the same sort of outcome, though in one a search found only a part of the path. Their r²SCAN+rVV10 barriers and other energies differed by a mean 0.018 eV (under 2%), and by at most 0.05 eV but for two reaction energies (0.13 and 0.28 eV), whose searches probably found different products. The other 2 weren't compared. RPBE has no dispersion term, so can put a state that dispersion binds, as it does a large adsorbed molecule, far too high. The methods' agreement is therefore also counted without it. A value “on a cluster” is a hybrid's on the slab, corrected to the named method on a cluster that is cut from it, and so isn't independent of that hybrid's."], "members": [{"member": "H₂O", "note": "Its own record lists a doubt.", "r²SCAN+rVV10": 1.69, "HSE06-D3(BJ)": 1.89, "rev-vdW-DF2": 1.67, "RPBE": 2.02, "ωB97M-V on a cluster": 1.91}, {"member": "none", "note": "Its own record lists a doubt.", "r²SCAN+rVV10": 1.54, "HSE06-D3(BJ)": 1.61, "rev-vdW-DF2": 1.48, "RPBE": 1.65, "ωB97M-V on a cluster": 1.6}], "agreement": {"margin": 0.03, "all methods but RPBE and ωB97M-V on a cluster": {"on_each_member's_sign": {"agree": 2, "disagree": 0}, "on_each_pair's_order": {"agree": 1, "disagree": 0}}, "all methods": {"on_each_member's_sign": {"agree": 2, "disagree": 0}, "on_each_pair's_order": {"agree": 1, "disagree": 0}}, "HSE06-D3(BJ) against r²SCAN+rVV10": {"on_each_member's_sign": {"agree": 2, "disagree": 0}, "on_each_pair's_order": {"agree": 1, "disagree": 0}, "mean_difference": 0.135, "mean_absolute_difference_as_percent_of_the_mean_size": 8.4, "mean_absolute_difference_in_changes_between_members_as_percent_of_their_mean_size": 86.7}, "rev-vdW-DF2 against r²SCAN+rVV10": {"on_each_member's_sign": {"agree": 2, "disagree": 0}, "on_each_pair's_order": {"agree": 1, "disagree": 0}, "mean_difference": -0.04, "mean_absolute_difference_as_percent_of_the_mean_size": 2.5, "mean_absolute_difference_in_changes_between_members_as_percent_of_their_mean_size": 26.7}, "RPBE against r²SCAN+rVV10": {"on_each_member's_sign": {"agree": 2, "disagree": 0}, "on_each_pair's_order": {"agree": 1, "disagree": 0}, "mean_difference": 0.22, "mean_absolute_difference_as_percent_of_the_mean_size": 13.6, "mean_absolute_difference_in_changes_between_members_as_percent_of_their_mean_size": 146.7}, "ωB97M-V on a cluster against r²SCAN+rVV10": {"on_each_member's_sign": {"agree": 2, "disagree": 0}, "on_each_pair's_order": {"agree": 1, "disagree": 0}, "mean_difference": 0.14, "mean_absolute_difference_as_percent_of_the_mean_size": 8.7, "mean_absolute_difference_in_changes_between_members_as_percent_of_their_mean_size": 106.7}}}, {"quantity": "the largest rise on the whole way from the reactants to the products, any desorption included, in eV", "methods_and_checks": ["Plane-wave PAW DFT on slabs in VASP 6.6.1, with no zero-point terms. A learned potential proposed the structures, r²SCAN+rVV10 converged them, and any other method is a single point on those. Where 17 saddles from the same search were set against experiments, mostly for small molecules on silicon and metals, r²SCAN+rVV10's energy from the gas was off by 0.38 eV on average (70% of their mean size), and too low in 16. Against seven measured activation energies of eliminations from silanes, halodisilanes and germanes in the gas, r²SCAN+rVV10 with zero-point terms was off by 0.18 eV on average (8%), and missed our mark on the changes between like reactions (0.28 eV off, or about 100% of their mean size). On those molecules ωB97M-V (7%) and CCSD(T) (5%) met our marks. The highest step of one atom's removal didn't predict the measured activation energies of eight whole etches of Si and SiO₂, and missed our mark. Three of those, all by halogens or their atoms, had a stage for which no path to a stable product was found, and the other five were off by 0.8 eV on average (about 80%). These checks, and any counts of repeated searches, are from calculations in our DFT code, another code. The quickest 26 of 28 steps that were searched afresh in both codes had the same sort of outcome, though in one a search found only a part of the path. Their r²SCAN+rVV10 barriers and other energies differed by a mean 0.018 eV (under 2%), and by at most 0.05 eV but for two reaction energies (0.13 and 0.28 eV), whose searches probably found different products. The other 2 weren't compared. RPBE has no dispersion term, so can put a state that dispersion binds, as it does a large adsorbed molecule, far too high. The methods' agreement is therefore also counted without it. A value “on a cluster” is a hybrid's on the slab, corrected to the named method on a cluster that is cut from it, and so isn't independent of that hybrid's."], "members": [{"member": "H₂O", "note": "Its own record lists a doubt.", "r²SCAN+rVV10": 1.69, "HSE06-D3(BJ)": 1.89, "rev-vdW-DF2": 1.67, "RPBE": 2.02, "ωB97M-V on a cluster": 1.91}, {"member": "none", "note": "Its own record lists a doubt.", "r²SCAN+rVV10": 1.54, "HSE06-D3(BJ)": 1.61, "rev-vdW-DF2": 1.48, "RPBE": 1.65, "ωB97M-V on a cluster": 1.6}], "agreement": {"margin": 0.03, "all methods but RPBE and ωB97M-V on a cluster": {"on_each_member's_sign": {"agree": 2, "disagree": 0}, "on_each_pair's_order": {"agree": 1, "disagree": 0}}, "all methods": {"on_each_member's_sign": {"agree": 2, "disagree": 0}, "on_each_pair's_order": {"agree": 1, "disagree": 0}}, "HSE06-D3(BJ) against r²SCAN+rVV10": {"on_each_member's_sign": {"agree": 2, "disagree": 0}, "on_each_pair's_order": {"agree": 1, "disagree": 0}, "mean_difference": 0.135, "mean_absolute_difference_as_percent_of_the_mean_size": 8.4, "mean_absolute_difference_in_changes_between_members_as_percent_of_their_mean_size": 86.7}, "rev-vdW-DF2 against r²SCAN+rVV10": {"on_each_member's_sign": {"agree": 2, "disagree": 0}, "on_each_pair's_order": {"agree": 1, "disagree": 0}, "mean_difference": -0.04, "mean_absolute_difference_as_percent_of_the_mean_size": 2.5, "mean_absolute_difference_in_changes_between_members_as_percent_of_their_mean_size": 26.7}, "RPBE against r²SCAN+rVV10": {"on_each_member's_sign": {"agree": 2, "disagree": 0}, "on_each_pair's_order": {"agree": 1, "disagree": 0}, "mean_difference": 0.22, "mean_absolute_difference_as_percent_of_the_mean_size": 13.6, "mean_absolute_difference_in_changes_between_members_as_percent_of_their_mean_size": 146.7}, "ωB97M-V on a cluster against r²SCAN+rVV10": {"on_each_member's_sign": {"agree": 2, "disagree": 0}, "on_each_pair's_order": {"agree": 1, "disagree": 0}, "mean_difference": 0.14, "mean_absolute_difference_as_percent_of_the_mean_size": 8.7, "mean_absolute_difference_in_changes_between_members_as_percent_of_their_mean_size": 106.7}}}, {"quantity": "the saddle's energy from the gas, in eV", "methods_and_checks": ["Plane-wave PAW DFT on slabs in VASP 6.6.1, with no zero-point terms. A learned potential proposed the structures, r²SCAN+rVV10 converged them, and any other method is a single point on those. Where 17 saddles from the same search were set against experiments, mostly for small molecules on silicon and metals, r²SCAN+rVV10's energy from the gas was off by 0.38 eV on average (70% of their mean size), and too low in 16. Against seven measured activation energies of eliminations from silanes, halodisilanes and germanes in the gas, r²SCAN+rVV10 with zero-point terms was off by 0.18 eV on average (8%), and missed our mark on the changes between like reactions (0.28 eV off, or about 100% of their mean size). On those molecules ωB97M-V (7%) and CCSD(T) (5%) met our marks. The highest step of one atom's removal didn't predict the measured activation energies of eight whole etches of Si and SiO₂, and missed our mark. Three of those, all by halogens or their atoms, had a stage for which no path to a stable product was found, and the other five were off by 0.8 eV on average (about 80%). These checks, and any counts of repeated searches, are from calculations in our DFT code, another code. The quickest 26 of 28 steps that were searched afresh in both codes had the same sort of outcome, though in one a search found only a part of the path. Their r²SCAN+rVV10 barriers and other energies differed by a mean 0.018 eV (under 2%), and by at most 0.05 eV but for two reaction energies (0.13 and 0.28 eV), whose searches probably found different products. The other 2 weren't compared. RPBE has no dispersion term, so can put a state that dispersion binds, as it does a large adsorbed molecule, far too high. The methods' agreement is therefore also counted without it. A value “on a cluster” is a hybrid's on the slab, corrected to the named method on a cluster that is cut from it, and so isn't independent of that hybrid's."], "members": [{"member": "H₂O", "note": "Its own record lists a doubt.", "r²SCAN+rVV10": 0.33, "HSE06-D3(BJ)": 0.62, "rev-vdW-DF2": 0.38, "RPBE": 1.43, "ωB97M-V on a cluster": 0.67}, {"member": "none", "note": "Its own record lists a doubt.", "r²SCAN+rVV10": 0.84, "HSE06-D3(BJ)": 0.96, "rev-vdW-DF2": 0.82, "RPBE": 1.39, "ωB97M-V on a cluster": 0.97}], "agreement": {"margin": 0.03, "all methods but RPBE and ωB97M-V on a cluster": {"on_each_member's_sign": {"agree": 2, "disagree": 0}, "on_each_pair's_order": {"agree": 1, "disagree": 0}}, "all methods": {"on_each_member's_sign": {"agree": 2, "disagree": 0}, "on_each_pair's_order": {"agree": 0, "disagree": 1}}, "HSE06-D3(BJ) against r²SCAN+rVV10": {"on_each_member's_sign": {"agree": 2, "disagree": 0}, "on_each_pair's_order": {"agree": 1, "disagree": 0}, "mean_difference": 0.205, "mean_absolute_difference_as_percent_of_the_mean_size": 35.0, "mean_absolute_difference_in_changes_between_members_as_percent_of_their_mean_size": 33.3}, "rev-vdW-DF2 against r²SCAN+rVV10": {"on_each_member's_sign": {"agree": 2, "disagree": 0}, "on_each_pair's_order": {"agree": 1, "disagree": 0}, "mean_difference": 0.015, "mean_absolute_difference_as_percent_of_the_mean_size": 6.0, "mean_absolute_difference_in_changes_between_members_as_percent_of_their_mean_size": 13.7}, "RPBE against r²SCAN+rVV10": {"on_each_member's_sign": {"agree": 2, "disagree": 0}, "on_each_pair's_order": {"agree": 0, "disagree": 1}, "mean_difference": 0.825, "mean_absolute_difference_as_percent_of_the_mean_size": 141.0, "mean_absolute_difference_in_changes_between_members_as_percent_of_their_mean_size": 107.8}, "ωB97M-V on a cluster against r²SCAN+rVV10": {"on_each_member's_sign": {"agree": 2, "disagree": 0}, "on_each_pair's_order": {"agree": 1, "disagree": 0}, "mean_difference": 0.235, "mean_absolute_difference_as_percent_of_the_mean_size": 40.2, "mean_absolute_difference_in_changes_between_members_as_percent_of_their_mean_size": 41.2}}}, {"quantity": "the adsorption energy, in eV", "methods_and_checks": ["Plane-wave PAW DFT on slabs in VASP 6.6.1, with no zero-point terms. A learned potential proposed the structures, r²SCAN+rVV10 converged them, and any other method is a single point on those. Where 17 saddles from the same search were set against experiments, mostly for small molecules on silicon and metals, r²SCAN+rVV10's energy from the gas was off by 0.38 eV on average (70% of their mean size), and too low in 16. Against seven measured activation energies of eliminations from silanes, halodisilanes and germanes in the gas, r²SCAN+rVV10 with zero-point terms was off by 0.18 eV on average (8%), and missed our mark on the changes between like reactions (0.28 eV off, or about 100% of their mean size). On those molecules ωB97M-V (7%) and CCSD(T) (5%) met our marks. The highest step of one atom's removal didn't predict the measured activation energies of eight whole etches of Si and SiO₂, and missed our mark. Three of those, all by halogens or their atoms, had a stage for which no path to a stable product was found, and the other five were off by 0.8 eV on average (about 80%). These checks, and any counts of repeated searches, are from calculations in our DFT code, another code. The quickest 26 of 28 steps that were searched afresh in both codes had the same sort of outcome, though in one a search found only a part of the path. Their r²SCAN+rVV10 barriers and other energies differed by a mean 0.018 eV (under 2%), and by at most 0.05 eV but for two reaction energies (0.13 and 0.28 eV), whose searches probably found different products. The other 2 weren't compared. RPBE has no dispersion term, so can put a state that dispersion binds, as it does a large adsorbed molecule, far too high. The methods' agreement is therefore also counted without it. A value “on a cluster” is a hybrid's on the slab, corrected to the named method on a cluster that is cut from it, and so isn't independent of that hybrid's."], "members": [{"member": "H₂O", "note": "Its own record lists a doubt.", "r²SCAN+rVV10": -1.36, "HSE06-D3(BJ)": -1.27, "rev-vdW-DF2": -1.29, "RPBE": -0.59, "ωB97M-V on a cluster": -1.24}, {"member": "none", "note": "Its own record lists a doubt.", "r²SCAN+rVV10": -0.7, "HSE06-D3(BJ)": -0.65, "rev-vdW-DF2": -0.66, "RPBE": -0.26, "ωB97M-V on a cluster": -0.63}], "agreement": {"margin": 0.03, "all methods but RPBE and ωB97M-V on a cluster": {"on_each_member's_sign": {"agree": 2, "disagree": 0}, "on_each_pair's_order": {"agree": 1, "disagree": 0}}, "all methods": {"on_each_member's_sign": {"agree": 2, "disagree": 0}, "on_each_pair's_order": {"agree": 1, "disagree": 0}}, "HSE06-D3(BJ) against r²SCAN+rVV10": {"on_each_member's_sign": {"agree": 2, "disagree": 0}, "on_each_pair's_order": {"agree": 1, "disagree": 0}, "mean_difference": 0.07, "mean_absolute_difference_as_percent_of_the_mean_size": 6.8, "mean_absolute_difference_in_changes_between_members_as_percent_of_their_mean_size": 6.1}, "rev-vdW-DF2 against r²SCAN+rVV10": {"on_each_member's_sign": {"agree": 2, "disagree": 0}, "on_each_pair's_order": {"agree": 1, "disagree": 0}, "mean_difference": 0.055, "mean_absolute_difference_as_percent_of_the_mean_size": 5.3, "mean_absolute_difference_in_changes_between_members_as_percent_of_their_mean_size": 4.5}, "RPBE against r²SCAN+rVV10": {"on_each_member's_sign": {"agree": 2, "disagree": 0}, "on_each_pair's_order": {"agree": 1, "disagree": 0}, "mean_difference": 0.605, "mean_absolute_difference_as_percent_of_the_mean_size": 58.7, "mean_absolute_difference_in_changes_between_members_as_percent_of_their_mean_size": 50.0}, "ωB97M-V on a cluster against r²SCAN+rVV10": {"on_each_member's_sign": {"agree": 2, "disagree": 0}, "on_each_pair's_order": {"agree": 1, "disagree": 0}, "mean_difference": 0.095, "mean_absolute_difference_as_percent_of_the_mean_size": 9.2, "mean_absolute_difference_in_changes_between_members_as_percent_of_their_mean_size": 7.6}}}, {"quantity": "the reaction energy, in eV", "methods_and_checks": ["Plane-wave PAW DFT on slabs in VASP 6.6.1, with no zero-point terms. A learned potential proposed the structures, r²SCAN+rVV10 converged them, and any other method is a single point on those. Where 17 saddles from the same search were set against experiments, mostly for small molecules on silicon and metals, r²SCAN+rVV10's energy from the gas was off by 0.38 eV on average (70% of their mean size), and too low in 16. Against seven measured activation energies of eliminations from silanes, halodisilanes and germanes in the gas, r²SCAN+rVV10 with zero-point terms was off by 0.18 eV on average (8%), and missed our mark on the changes between like reactions (0.28 eV off, or about 100% of their mean size). On those molecules ωB97M-V (7%) and CCSD(T) (5%) met our marks. The highest step of one atom's removal didn't predict the measured activation energies of eight whole etches of Si and SiO₂, and missed our mark. Three of those, all by halogens or their atoms, had a stage for which no path to a stable product was found, and the other five were off by 0.8 eV on average (about 80%). These checks, and any counts of repeated searches, are from calculations in our DFT code, another code. The quickest 26 of 28 steps that were searched afresh in both codes had the same sort of outcome, though in one a search found only a part of the path. Their r²SCAN+rVV10 barriers and other energies differed by a mean 0.018 eV (under 2%), and by at most 0.05 eV but for two reaction energies (0.13 and 0.28 eV), whose searches probably found different products. The other 2 weren't compared. RPBE has no dispersion term, so can put a state that dispersion binds, as it does a large adsorbed molecule, far too high. The methods' agreement is therefore also counted without it. A value “on a cluster” is a hybrid's on the slab, corrected to the named method on a cluster that is cut from it, and so isn't independent of that hybrid's. A relay comes back unchanged, so it can't change this energy. Any differences here only show which forms of the surface and the product each case's search found."], "members": [{"member": "H₂O", "note": "Its own record lists a doubt. It's to the lowest product found. The path's own is -0.33 eV in r²SCAN+rVV10.", "r²SCAN+rVV10": -0.42, "HSE06-D3(BJ)": -0.23, "rev-vdW-DF2": -0.28, "RPBE": 0.23}, {"member": "none", "note": "Its own record lists a doubt. It's to the lowest product found. The path's own is -0.34 eV in r²SCAN+rVV10.", "r²SCAN+rVV10": -0.42, "HSE06-D3(BJ)": -0.23, "rev-vdW-DF2": -0.28, "RPBE": 0.23}], "agreement": {"margin": 0.03, "all methods but RPBE": {"on_each_member's_sign": {"agree": 2, "disagree": 0}, "on_each_pair's_order": {"agree": 0, "disagree": 0, "too_close_to_tell": 1}}, "all methods": {"on_each_member's_sign": {"agree": 0, "disagree": 2}, "on_each_pair's_order": {"agree": 0, "disagree": 0, "too_close_to_tell": 1}}, "HSE06-D3(BJ) against r²SCAN+rVV10": {"on_each_member's_sign": {"agree": 2, "disagree": 0}, "on_each_pair's_order": {"agree": 0, "disagree": 0, "too_close_to_tell": 1}, "mean_difference": 0.19, "mean_absolute_difference_as_percent_of_the_mean_size": 45.2, "mean_absolute_difference_in_changes_between_members_as_percent_of_their_mean_size": null}, "rev-vdW-DF2 against r²SCAN+rVV10": {"on_each_member's_sign": {"agree": 2, "disagree": 0}, "on_each_pair's_order": {"agree": 0, "disagree": 0, "too_close_to_tell": 1}, "mean_difference": 0.14, "mean_absolute_difference_as_percent_of_the_mean_size": 33.3, "mean_absolute_difference_in_changes_between_members_as_percent_of_their_mean_size": null}, "RPBE against r²SCAN+rVV10": {"on_each_member's_sign": {"agree": 0, "disagree": 2}, "on_each_pair's_order": {"agree": 0, "disagree": 0, "too_close_to_tell": 1}, "mean_difference": 0.65, "mean_absolute_difference_as_percent_of_the_mean_size": 154.8, "mean_absolute_difference_in_changes_between_members_as_percent_of_their_mean_size": null}}}]}